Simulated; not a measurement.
{"formula": "SrAgScF6", "space_group": "P-31c", "property": "effective masses", "method": {"name": "r²SCAN without spin–orbit coupling or phonons, as the bare bands' conductivity masses, averaged over each edge's carriers at 300 K", "program": "The DFT code and BoltzTraP2 26.3.1", "known_error": "We have no test on bands as narrow as its holes', whose masses depend strongly on the functional, and whose real carriers often hop as small polarons, while in our tests the electrons' masses of 12 semiconductors were 8% off HSE06's."}, "notes": ["A carrier's mass is the harmonic mean over directions.", "The distance to the next band is the least at one k-point, among the states within 0.1 eV of the edge.", "Spin–orbit coupling splits a degenerate valence top, and can make the holes' density-of-states mass lighter.", "Values are capped at 50 mₑ. A heavier mass is only rough, and the interpolation's noise can make it far too light.", "The remaining notes are on the crystal's structure and ground state.", "r²SCAN puts Cu's and Ag's filled d levels too high, so such a compound's gap is typically 1 to 2 eV too narrow, and can close."], "values": {"electron_mass_mₑ": 0.66, "electron_masses_by_direction_mₑ": {"in the ab plane": 0.64, "along c": 0.71}, "electron_density_of_states_mass_mₑ": 0.65, "effective_density_of_conduction_states_at_300_K_per_cm3": 1.3e+19, "conduction_bottom_at": "Γ", "distance_to_the_next_conduction_band_eV": 0.91, "hole_mass_mₑ": "over 50", "hole_masses_by_direction_mₑ": {"in the ab plane": "over 50", "along c": "over 50"}, "hole_density_of_states_mass_mₑ": "over 50", "valence_top_at": "Γ", "distance_to_the_next_valence_band_eV": 0.0}, "structure": {"cell": {"a": 5.817, "c": 10.055}, "sites": [["Ag", "2c", "1/3", "2/3", 0.25], ["Sr", "2b", 0, 0, 0], ["Sc", "2d", "2/3", "1/3", 0.25], ["F", "12i", 0.0562, 0.3716, 0.6358]], "relaxed_in": "r²SCAN", "starting_structure": "a calculated one from the Alexandria database"}, "ground_state": {"method": "r²SCAN", "program": "dft", "energy_above_hull_meV_per_atom": 60, "magnetic_order": "none"}, "notes_on_the_results": {"notes": ["Holes, whose edge lies at Γ: 140 mₑ in the ab plane and 280 along c, with a harmonic mean of 160. Their density-of-states mass, with all bands and valleys, is 51 mₑ. Two bands meet at the edge."]}, "run_times": {"this_property": ["r²SCAN single point with band energies (18 atoms, 48 k-points, bands at 28 k-points): 13 s on 4 vCPUs (AMD EPYC).", "r²SCAN single point with band energies, 4 runs (18 atoms, 48 k-points): from 17 s (bands at 54 k-points) to 78 s (bands at 320 k-points) on 16 vCPUs, summing to 2.2 min.", "BoltzTraP2, band interpolation and Boltzmann transport (18 atoms, 6 bands, 115 irreducible k-points): 3 s on 4 vCPUs (AMD EPYC).", "Together these used 36 vCPU-minutes."]}}